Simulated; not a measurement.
{"formula": "Ag2AlBS4", "space_group": "I-4", "property": "piezoelectric response", "method": {"name": "r²SCAN, from the Berry phases and stresses of strained cells, the Born charges and the vibrations at Γ, at 0 K", "program": "dft", "known_error": "In our tests of r²SCAN on three crystals like wurtzite, d₃₃ was 2 to 20% from the measured one, and a soft crystal's coefficients, or those whose electrons' and atoms' parts largely cancel, can be much further off."}, "notes": ["The coefficients are the independent ones of one domain, in Voigt's notation, with x along a and y in the plane of a and b. e is for a held strain, and d for a free crystal.", "The remaining notes are on the crystal's structure and ground state.", "r²SCAN puts Cu's and Ag's filled d levels too high, so such a compound's gap is typically 0.6 to 1.1 eV too narrow, and can close."], "values": {"largest_longitudinal_e_C_per_m2": 0.33, "largest_longitudinal_d_pC_per_N": 7.3, "largest_shear_d_pC_per_N": 17.7, "size_of_hydrostatic_d_pC_per_N": 0.0, "largest_longitudinal_g_mV_m_per_N": 92.1, "largest_thickness_coupling_k2_percent": 1.2, "largest_shear_thickness_coupling_k2_percent": 8.2, "largest_clamped_film_e31f_C_per_m2": 0.51, "largest_harvesting_figure_GPa": 3.4, "e_C_per_m2": {"e14": 0.38, "e15": -0.08, "e31": -0.14, "e36": 0.04}, "d_pC_per_N": {"d14": 17.4, "d15": -3.4, "d31": -3.2, "d36": 1.0}, "elastic_constants_GPa": {"C11": 113, "C12": 69.1, "C13": 71.6, "C33": 99.0, "C44": 21.9, "C66": 37.4, "C16": -0.2}}, "structure": {"cell": {"a": 5.59, "c": 9.546}, "sites": [["Ag", "2a", 0, 0, 0], ["Ag", "2c", 0, 0.5, 0.25], ["Al", "2b", 0, 0, 0.5], ["B", "2d", 0, 0.5, 0.75], ["S", "8g", 0.1821, 0.2784, 0.6353]], "relaxed_in": "r²SCAN", "starting_structure": "a calculated one from the Alexandria database"}, "ground_state": {"method": "r²SCAN", "program": "dft", "energy_above_hull_meV_per_atom": 28, "magnetic_order": "none"}, "notes_on_the_results": {"notes": ["The longitudinal e is largest in size along (x, y, z) = (0.47, 0.67, 0.58), at +0.33 C/m². Of that, −0.56 comes from the electrons with the atoms held, and +0.89 from the atoms' shifts.", "A plate's most nearly longitudinal thickness vibration has a coupling k² of up to 1.2%, with the plate's normal along (x, y, z) = (0.44, 0.66, 0.61). Along it, the static permittivity with the cell held is 8.4, and the stiffness against stretching is 117 GPa. A shear thickness vibration's k² is up to 8.2%, with the normal along (x, y, z) = (0.64, 0.77, 0.00). Its motion is along (x, y, z) = (0.00, 0.00, 1.00), with an e of 0.39 C/m² in size and a stiffness at zero field of 21.9 GPa. The static permittivity along that normal is 8.7.", "In a film that its substrate holds in the plane, the transverse coefficient e₃₁,f, which is the charge on its faces for a stretch in the plane, is up to 0.51 C/m² in size, with the film's normal along (x, y, z) = (0.32, 0.76, 0.57). With that normal, e₃₁,f is −0.51 C/m² for a stretch along (x, y, z) = (0.70, 0.22, −0.68), against −0.13 for one across that. Of the −0.51, +0.55 comes from the electrons with the atoms held, and −1.06 from the atoms' shifts. The harvesting figure e₃₁,f²/ε is up to 3.4 GPa, with the normal along (x, y, z) = (0.33, 0.75, 0.58), where the film's relative permittivity is 8.6.", "In size, the largest longitudinal d is 7.3 pC/N, along (x, y, z) = (0.47, 0.67, 0.58). The largest voltage coefficient g of a plate with electrodes on its faces, which is d over the free crystal's permittivity, both along its normal, is 92.1 mV m/N, along (x, y, z) = (0.46, 0.66, 0.60). The largest shear coefficient of any cut is 17.7 pC/N in size, with the field along (x, y, z) = (0.64, 0.77, 0.00), and the shear in a plane that contains the field. The crystal isn't polar, so an equal pressure on all sides gives no polarisation."]}, "run_times": {"this_property": ["r²SCAN DFPT Γ-point phonons, permittivity and Born charges with their ground state (8 atoms, 5×5×5 k-mesh, 5×5×5 k-mesh for the density and further k-points of its own for the field's response): 19 s on 16 vCPUs (AMD EPYC).", "r²SCAN single point with Berry-phase polarisation, 5 runs (8 atoms, 5×5×5 k-mesh): 12 to 17 s each on 4 vCPUs (AMD EPYC), summing to 73 s.", "Together these used 9.9 vCPU-minutes."]}}